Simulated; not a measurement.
{"formula": "CsI", "space_group": "Pm-3m", "property": "refractive index and optical absorption", "method": {"name": "r²SCAN+rVV10 by independent particles, moved to HSE06's gap, without excitons, local fields, phonons or spin–orbit coupling", "program": "dft", "known_error": "In our tests on 54 crystals with direct gaps over 1.2 eV, it missed the refractive index measured below the gap by 3% on average, while Abbe numbers were about a quarter too high, and absorption near the edge was often only half the measured."}, "notes": ["The onsets rest on HSE06's gap, which is too narrow in such halides, and leave out excitons, which lower a real edge and so take back part of that error. In our tests on five, that gap lay from 1.5 eV under the measured edge of absorption to 0.3 above it.", "The remaining notes are on the crystal's structure and ground state.", "The gap of a halide in r²SCAN+rVV10 is typically 25 to 35% too narrow, by our tests.", "With spin–orbit coupling a gap in r²SCAN+rVV10 is usually too narrow, so it needn't be nearer the real one than the gap without."], "caution": "Some of these results are doubtful; see the notes after them.", "structure": {"cell": {"a": 4.536}, "sites": [["Cs", "1a", 0, 0, 0], ["I", "1b", 0.5, 0.5, 0.5]], "relaxed_in": "r²SCAN+rVV10", "starting_structure": "a measured one from the Crystallography Open Database"}, "values": {"refractive_index_at_long_wavelengths": 1.84, "electronic_permittivity": 3.37, "refractive_index_at_589_nm": 1.88, "abbe_number": 27, "onset_of_direct_absorption_at_1_per_μm_eV": 5.06, "onset_above_band_gap_eV": 0.09, "onset_of_direct_absorption_at_10_per_μm_eV": 5.32, "direct_absorption_at_589_nm_per_μm": 0, "efficiency_of_an_ideal_solar_cell_0.5_μm_thick_by_direct_absorption_percent": 0.0}, "measured": ["The measured electronic permittivity is 3.02 (quoted by Buongiorno Nardelli et al., arXiv:cond-mat/9408044, 1994).", "The measured refractive index is 1.746, for light of 2 μm, at 24 °C (quoted by Ballard et al., University of Michigan Report 2389-11-S, 1959).", "An index that is measured with visible or near-infrared light lies above its long-wavelength limit, and the more so the nearer the light is to the gap.", "Measured: electronic permittivity 3.03 (CsCl type).", "Measured: electronic permittivity 3.02 (290 K).", "Measured: electronic permittivity 3.09 (low temperature).", "Measured: refractive index 1.74.", "Measured: refractive index 1.74 (infrared).", "Measured: refractive index 1.8 (298 K, Tl-activated)."], "ground_state": {"method": "r²SCAN+rVV10", "program": "dft", "energy_above_hull_meV_per_atom": 0, "magnetic_order": "none"}, "notes_on_the_results": {"notes": ["Every transition is moved up by 0.44 eV, which makes the least direct gap 5.05 eV, as in HSE06. The band gap in HSE06 is 4.96 eV, and without phonons nothing is absorbed between the two.", "The transition across r²SCAN+rVV10's least direct gap, at Γ, is allowed: its Kane energy 2|p|²/m is 2.91 eV, as a mean over polarisations. Several states lie at each end, and the Kane energy is summed over those at one end. Another strong transition lies only 0.08 eV higher, and isn't counted.", "Up to 12 eV, the mean ε₂, smoothed by 0.1 eV, has peaks of 6.4 at 7.1 eV and 6.2 at 8.5 eV.", "Spin–orbit coupling, which is left out, narrows the least direct gap by 0.36 eV, and may move the onsets by as much.", "The remaining notes are on the crystal's structure and ground state.", "Only estimates put some other structures of this formula higher, so one may still be lower. They rest partly on stored DFT results in the DFT code's r²SCAN, shifted by a fit to the scale of the DFT code's r²SCAN+rVV10, and partly on a structure that a learned potential relaxed, and DFT didn't."]}, "run_times": {"this_property": ["HSE06 single point with band energies (2 atoms, 54 k-points, bands at 2 k-points): 7 s on 16 vCPUs (AMD EPYC).", "r²SCAN+rVV10 single point with independent-particle optics (2 atoms, 256 k-points, 30 bands, k·p interpolation between the k-points): 11 s on 4 vCPUs (AMD EPYC).", "r²SCAN+rVV10 single point with independent-particle optics (2 atoms, 256 k-points, 1 k-point for the optics, 9 empty bands): 6 s on 4 vCPUs (AMD EPYC).", "Together these used 3.0 vCPU-minutes."]}}